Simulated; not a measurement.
{"formula": "Eu", "space_group": "Im-3m", "property": "relaxed structure and ground state", "method": {"name": "PBE", "program": "dft", "in_general": "The crystal is relaxed with density functional theory in a plane-wave PAW code, using PBE, a GGA functional, with spin. DFT starts from a learned potential's guess (PET-MAD or PET-OMat) where that lies near the starting structure, and from the starting structure too where the guess goes far. A few collinear magnetic orders are tried wherever a moment survives, and the relaxation keeps the starting symmetry unless such an order lowers it. All this is at 0 K, for perfectly ordered crystals, without zero-point energy, spin–orbit coupling, a Hubbard U or long-range dispersion forces."}, "notes": ["Eu's 4f electrons are in the valence. Functionals often place such levels poorly, and we haven't tested PBE on them."], "caution": "Some of these results are doubtful; see the notes after them.", "values": {"volume_Å3_per_atom": 42.13, "density_g_per_cm3": 5.99, "formation_energy_eV_per_atom": 0.0, "band_gap_eV": 0.0, "magnetic_order": "antiferromagnetic", "net_spin_moment_μB_per_formula_unit": 0.0, "largest_atomic_spin_moment_μB": 7.07}, "structure": {"cell": {"a": 4.384}, "sites": [["Eu", "2a", 0, 0, 0]], "relaxed_in": "PBE", "starting_structure": "a measured one from the Crystallography Open Database", "before_relaxation": {"space_group": "Im-3m", "cell": {"a": 4.551}, "sites": [["Eu", "2a", 0, 0, 0]]}}, "measured": ["Measured at 5 K: a = 4.551 Å (Wyckoff, Crystal Structures, volume 1, 1963; COD 9008534). The relaxed volume is 10.6% smaller."], "notes_on_the_results": {"notes": ["Relaxed Eu: space group Im-3m, 1 atom in the primitive cell, 42.13 Å³ per atom, 5.99 g/cm³", "Neighbours: Eu has 14 Eu (8 at 3.80 and 6 at 4.38 Å).", "Formation energy: 0.000 eV per atom, from bcc Eu (space group Im-3m, antiferromagnetic in PBE).", "Magnetism: antiferromagnetic, with no net moment. Spins are opposed in 1/4 of the Eu–Eu pairs at 3.80 Å and in 1/3 at 4.38 Å. The spins form (110) layers 3.1 Å apart, two up and two down. The moments within atomic spheres, whose radii are about 0.4 of each atom's shortest bond and so grow with it, are Eu ±7.07 μB.", "This is the lowest state found from five collinear starts. On the structure relaxed from parallel spins, rougher runs with fewer k-points give the states these energies in meV per Eu, by the share of Eu–Eu pairs that are opposed: this order (1/4 at 3.80 Å and 1/3 at 4.38 Å), −18.0; parallel, 0; half at 3.80 Å and 2/3 at 4.38 Å, +6.7; half at 3.80 Å and all at 4.38 Å, +15.5; all at 3.80 Å and none at 4.38 Å, +37. With each relaxed and with the full k-points, this state lies 18.4 meV per Eu below parallel spins.", "By our own fit to the orders' energies, the couplings compete. So a non-collinear order, which this search leaves out, is likely to be lower.", "This order strains the crystal by up to 0.8% and shifts atoms by up to 0.02 Å, which is averaged out in the structure above.", "Band gap (PBE): none, so it is a metal. The density of states at the Fermi level, averaged over about 0.1 eV, is 1.07 per eV per atom."]}, "run_times": {"this_calculation": ["The learned potential PET-OMat, first guess at the structure, which DFT may not use (1 atom): 11 s on 4 vCPUs (AMD EPYC).", "PBE single point, 9 runs (spin-polarised): from 1 s (1 atom, 6×6×6 k-mesh) to 56 s (4 atoms, 432 k-points, light settings) on 4 vCPUs, summing to 1.9 min.", "PBE relaxation, 5 runs (spin-polarised): from 9 s (1 atom, 13×13×13 k-mesh, 4 steps) to 76 s (4 atoms, 300 k-points, 10 steps) on 4 vCPUs, summing to 3.1 min.", "PBE relaxation, 2 runs (spin-polarised, 4 steps): 36 s (2 atoms, 4,000 k-points) and 1.9 min (4 atoms, 2,000 k-points) on 16 vCPUs.", "PBE single point with band energies (4 atoms, 2,000 k-points, bands at 262 k-points, spin-polarised): 26 s on 16 vCPUs (AMD EPYC).", "Together these used 67 vCPU-minutes."]}}